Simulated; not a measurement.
{"formula": "Y6ScIn5", "space_group": "Immm", "property": "magnetic moments under pressure", "method": {"name": "r²SCAN, from cells of slightly less and more volume with the shape and atoms relaxed, at 0 K", "program": "dft", "known_error": "In our tests of r²SCAN on three strongly magnetic metals, the net moment's fall with pressure was within 12% of the measured one in two of them, but three times too small in YFe₂, and in 29 crystals whose d ln m/d ln V was 1 or more, another meta-GGA found no magnetic order in half, and typically differed by a factor of two in the rest."}, "notes": ["The remaining notes are on the crystal's structure and ground state.", "r²SCAN can give a metal moments that are too large, or that the real one lacks, and can choose the wrong order."], "caution": "The crystal's structure or ground state is in some doubt; see the notes after the results.", "structure": {"cell": {"a": 5.236, "b": 7.776, "c": 15.87}, "sites": [["Y", "4g", 0, 0.265, 0], ["Y", "8l", 0, 0.244, 0.3299], ["Sc", "2b", 0, 0.5, 0.5], ["In", "2c", 0.5, 0.5, 0], ["In", "4i", 0, 0, 0.1506], ["In", "4j", 0.5, 0, 0.3312]], "relaxed_in": "r²SCAN", "starting_structure": "a calculated one from the Alexandria database"}, "values": {"log_moment_slope_with_log_volume": 0.47, "hydrostatic_bulk_modulus_GPa": 59.3}, "ground_state": {"method": "r²SCAN", "program": "dft", "energy_above_hull_meV_per_atom": 67, "magnetic_order": "antiferromagnetic", "kind_of_order_is_decided_in_this_method": false}, "notes_on_the_results": {"notes": ["With 2% less and more volume (steps of 0.02 in ln V), and the shape and atoms relaxed, in the same magnetic order, the pressure changes by +1.24 and −1.14 GPa, which is a bulk modulus of 59.3 GPa. Each 1% of volume changes a by 0.29%, b by 0.38% and c by 0.33%.", "The integral of the spin density's size, which is 0.26 μB per atom, changes by −0.96% when squeezed and by +0.92% when stretched, so d ln m/d ln V is 0.47.", "The remaining notes are on the crystal's structure and ground state.", "The magnetic order is undecided, since the lowest states are too close to rank with confidence.", "In its magnetic order, a distortion shifts atoms by up to 0.06 Å, which is averaged out in the structure that is given."]}, "run_times": {"this_property": ["r²SCAN relaxation in a fixed cell, 9 runs (48 atoms, 100 k-points, spin-polarised): from 5.0 min (2 steps) to 19 min (4 steps) on 16 vCPUs, summing to 94 min."]}}